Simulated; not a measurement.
{"formula": "BaGeF6", "space_group": "R-3m", "property": "electric field gradients and quadrupole couplings", "method": {"name": "r²SCAN", "program": "dft", "known_error": "In our tests on 74 crystals, 83 quadrupole couplings of various elements lay typically 10% from the measured ones, and within 25% four times in five, though small ones can be far off."}, "notes": ["The gradients are for atoms at rest. Vzz is the tensor's principal value of largest size. A coupling is the size of eQVzz/h, for the isotope's tabulated quadrupole moment Q (Stone, IAEA, INDC(NDS)-0833, 2021).", "The remaining notes are on the crystal's structure and ground state.", "A crystal with this formula and space group has been made, but this one began from another, predicted structure, and needn't have the same arrangement of atoms.", "The gap of a halide in r²SCAN is typically 25 to 35% too narrow, by our tests."], "structure": {"cell": {"a": 5.215, "c": 14.466}, "sites": [["Ba", "3a", 0, 0, 0], ["Ge", "3b", 0, 0, 0.5], ["F", "18h", 0.1608, 0.8392, 0.4271]], "relaxed_in": "r²SCAN", "starting_structure": "a calculated one from the Alexandria database"}, "values": {"sites": {"Ba": {"Vzz_1e21_V_per_m2": 10.1, "asymmetry": 0.0, "Vzz_axis": "along c", "isotope": "137Ba", "quadrupole_coupling_size_MHz": 57.7, "highest_NQR_line_MHz": 28.8}, "Ge": {"Vzz_1e21_V_per_m2": -1.01, "asymmetry": 0.0, "isotope": "73Ge", "quadrupole_coupling_size_MHz": 4.77, "highest_NQR_line_MHz": 0.795}, "F": {"Vzz_1e21_V_per_m2": 11.8, "asymmetry": 0.29}}}, "ground_state": {"method": "r²SCAN", "program": "dft", "energy_above_hull_meV_per_atom": 63, "magnetic_order": "none"}, "notes_on_the_results": {"notes": ["The remaining notes are on the crystal's structure and ground state.", "The crystal lies 63 meV per atom above another structure of this formula, a measured one (COD 1010206) in space group R-3m too but with its atoms arranged differently."]}, "run_times": {"this_property": ["r²SCAN single point with electric field gradients (8 atoms, 7×7×7 k-mesh): 8 s on 4 vCPUs (Intel Xeon)."]}}